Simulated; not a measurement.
{"material": "amorphous Si₅₀B₄₁Zr₉ oxide", "nominal_atomic_percent": {"B": 14.67, "O": 64.22, "Si": 17.89, "Zr": 3.22}, "how_its_cells_were_made": "The learned potential PET-MAD-S 1.6 cooled 6 melts of about 100 atoms (starting temperature 4200 to 4500 K) at 110 to 120 K/ps, with its pressure corrected to DFT's, to 45% of their starting temperature, and then to 300 K in a few ps. VASP, in r²SCAN+rVV10 without spin, then relaxed each glass's atoms and volume at 0 K. Springs kept the hot anions from pairing. So fast a quench leaves more disorder than a real glass has, and the composition may really crystallise or unmix.", "cell": "Number 1 of 6. One cell's values scatter about the glass's.", "atoms_in_the_cell": {"B": 14, "O": 63, "Si": 18, "Zr": 3}, "structure": {"method": "A learned potential's quench, last relaxed in r²SCAN+rVV10 by our DFT code.", "cubic_cell_side_angstrom": 11.139, "positions_angstrom": {"B": [[6.34, 9.3, 0.36], [4.28, 7.77, 10.98], [6.44, 7.46, 4.02], [0.6, 3.29, 8.74], [8.17, 7.15, 2.25], [4.47, 6.15, 3.93], [7.94, 4.87, 3.13], [2.08, 0.54, 6.08], [6.56, 4.39, 10.32], [8.49, 9.67, 5.79], [3.0, 0.65, 8.39], [3.57, 0.54, 10.78], [0.37, 0.35, 2.86], [9.06, 4.36, 10.56]], "O": [[7.77, 4.13, 10.87], [8.52, 8.04, 1.33], [6.02, 8.04, 5.15], [1.07, 3.99, 7.65], [3.72, 8.72, 2.82], [10.13, 0.97, 6.35], [6.92, 4.0, 2.89], [7.4, 1.43, 10.59], [9.15, 10.71, 1.18], [3.54, 3.57, 6.11], [6.52, 9.89, 1.62], [7.66, 7.77, 3.46], [4.81, 2.7, 3.93], [0.35, 5.88, 10.79], [2.99, 1.19, 5.28], [10.27, 8.75, 3.04], [5.85, 1.94, 1.62], [6.69, 11.09, 8.6], [1.02, 10.38, 2.43], [10.77, 2.38, 8.51], [10.82, 3.53, 3.88], [2.0, 0.61, 7.45], [10.39, 0.23, 3.75], [5.23, 9.63, 7.03], [9.48, 3.4, 6.28], [10.91, 5.42, 5.73], [1.08, 3.5, 10.01], [3.28, 0.1, 0.89], [3.46, 7.13, 0.7], [9.84, 9.67, 5.72], [6.33, 5.52, 9.62], [3.32, 6.16, 3.21], [7.82, 9.01, 6.74], [5.64, 6.6, 3.33], [2.23, 5.92, 6.4], [4.93, 8.93, 0.3], [2.29, 3.28, 3.8], [1.08, 4.02, 1.56], [4.57, 5.73, 5.22], [4.35, 5.39, 7.85], [6.19, 0.81, 6.18], [7.8, 10.39, 4.75], [7.2, 9.14, 10.54], [8.65, 4.86, 4.3], [9.98, 3.84, 0.29], [9.19, 10.88, 9.45], [8.21, 5.81, 2.17], [4.27, 0.78, 7.94], [1.14, 10.89, 5.45], [5.59, 3.45, 10.54], [4.86, 0.97, 10.56], [2.69, 0.51, 9.72], [9.72, 7.68, 9.63], [0.25, 6.4, 8.15], [5.3, 10.92, 3.87], [1.39, 7.69, 2.28], [6.16, 7.23, 7.68], [4.47, 7.33, 9.71], [0.79, 1.58, 2.5], [8.32, 1.88, 8.12], [11.11, 8.97, 0.46], [9.45, 5.07, 9.44], [7.19, 1.58, 3.86]], "Si": [[0.4, 4.31, 0.12], [3.65, 5.15, 6.42], [9.98, 4.3, 5.04], [5.98, 1.97, 11.12], [6.53, 0.36, 4.7], [9.68, 2.17, 7.32], [0.8, 5.45, 6.99], [10.53, 6.33, 9.52], [6.28, 8.46, 6.68], [7.96, 0.73, 9.23], [5.3, 6.36, 8.73], [10.69, 11.01, 5.34], [3.42, 2.67, 4.77], [5.58, 0.02, 7.47], [6.18, 2.6, 3.07], [2.95, 7.42, 2.23], [0.36, 8.92, 2.0], [0.93, 3.13, 2.92]], "Zr": [[4.54, 10.3, 2.12], [8.63, 9.79, 2.68], [9.31, 9.3, 10.71]]}}, "density": {"method": "The volume that VASP's r²SCAN+rVV10 gave after the learned potential's quench.", "known_error": "It was 4% from the measured density (root mean square) in 45 oxide glasses and dense films.", "g_per_cm3": 2.33}, "thermal_conductivity": {"method": "Calculated by the harmonic theory of Allen and Feldman, in r²SCAN+rVV10 without spin, by our plane-wave PAW DFT code. That relaxed the cell's atoms again at its volume, to 0.003 eV/Å, and found its force constants by perturbation theory, at 500 eV and Γ. They were interpolated to 4×4×4 wavevectors, with the long-ranged forces of the Born charges. A mode's diffusivity sums its couplings to the others by the heat flux, and we gave that sum's delta function a Gaussian's standard deviation of 1.7 meV, which is four spacings of the lower half of the modes. The modes have Bose–Einstein statistics, and the structure is frozen at every temperature. Anharmonicity, the long free paths of sound waves, any electrons' heat and a film's interfaces are left out.", "known_error": "It usually reads low, and it failed its check on films. For about 55 bulk oxide glasses at room temperature, it gave a median 0.8 of the measured value, and 0.65 to 1.1 for eight in ten. About a quarter of those were measured as diffusivities, which we multiplied by our own heat capacities. For 19 oxide and nitride films the median was 0.8 too, but that range was 0.5 to 1.6, and it predicted the changes between one laboratory's films no better than assuming none. In–Zn and In–Ga–Zn oxides read 0.45 to 0.75, and no oxide of Hf or Zr could be checked. Other temperatures are nearly unchecked, and the cold values can be much lower still, as Si₃N₄'s was at 100 K.", "at_300_k_w_per_m_k": 0.712, "along_x_y_and_z_at_300_k_w_per_m_k": [0.677, 0.558, 0.902], "by_temperature_w_per_m_k": {"100 K": 0.367, "150 K": 0.499, "200 K": 0.592, "250 K": 0.66, "300 K": 0.712, "400 K": 0.786, "500 K": 0.835, "600 K": 0.868}}, "dielectric_response": {"method": "Perturbation theory in r²SCAN+rVV10 by our DFT code, on a shifted 2×2×2 mesh, with the ions' part from the harmonic modes at Γ. One soft mode can dominate that part in a cell.", "known_error": "These weren't themselves checked against measurements. In 356 oxide cells both constants were a median 2% above those of a method in VASP, whose static constant erred by about 25% against measured oxides. That one was 1.6 to 1.8 times too high for five of nine films with much La or Zr, and only 0.4 to 0.6 of the four highest measured constants, those of Nb₂O₅, SrTa₂O₆, LaLuO₃ and a bismuth borate.", "electronic_dielectric_constant": 2.28, "static_dielectric_constant": 4.24, "mean_born_charges_e": {"B": 2.21, "O": -1.63, "Si": 3.31, "Zr": 4.03}}, "run_times": ["r²SCAN+rVV10 relaxation, perturbation theory with a field and Allen–Feldman sums in our DFT code (98 atoms): 480 s on 16 vCPUs (AMD EPYC)."]}